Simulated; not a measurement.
{"formula": "Bi2ZnVO6", "space_group": "P4mm", "property": "electric field gradients and quadrupole couplings", "method": {"name": "r²SCAN+U (U = 1 eV on V)", "program": "dft", "known_error": "In our tests on 74 crystals, none a known magnet or with a U, 83 quadrupole couplings lay typically 10% from the measured ones, but small ones can be far off, and in four salts with nearly degenerate d orbitals Fe's Mössbauer splittings were mostly 1.6 to 3 times too large."}, "notes": ["The gradients are for atoms at rest. Vzz is the tensor's principal value of largest size. A coupling is the size of eQVzz/h, for the isotope's tabulated quadrupole moment Q (Stone, IAEA, INDC(NDS)-0833, 2021, and for Bi arXiv:2503.19488). A site's number counts its element's sites in the structure's order. The gradients are calculated with harder PAW data than usual, which can change the gradients at elements other than Bi by about a tenth.", "Spin–orbit coupling is left out, which can move the gradients at and beside Bi. In our tests it moved some heavy elements' by next to nothing, and Bi's in Bi₂Se₃ by over half.", "The gradients are those of the magnetic state, whose order, uneven filling of the orbitals or slight distortion can give a site a gradient or an asymmetry that the structure's symmetry forbids. Where it makes a site's atoms differ, the largest is given. An NQR line leaves out the hyperfine field of that order, which would split it.", "The remaining notes are on the crystal's structure and ground state.", "With spin–orbit coupling a gap in r²SCAN+U is usually too narrow, so it needn't be nearer the real one than the gap without.", "r²SCAN+U can choose the wrong magnetic order, or give one to a crystal that really has none.", "A U can give moments to a compound with one d electron that really has none, as it does the metal SrVO₃, and VO₂, whose ions really pair."], "caution": "The crystal's structure or ground state is in some doubt; see the notes after the results.", "values": {"sites": {"Bi": {"Vzz_1e21_V_per_m2": -29.0, "asymmetry": 0.54, "Vzz_axis": "along c", "isotope": "209Bi", "quadrupole_coupling_size_MHz": 296, "highest_NQR_line_MHz": 48.1}, "Zn": {"Vzz_1e21_V_per_m2": -6.92, "asymmetry": 0.0, "isotope": "67Zn", "quadrupole_coupling_size_MHz": 20.4, "highest_NQR_line_MHz": 6.12}, "V": {"Vzz_1e21_V_per_m2": 9.27, "asymmetry": 0.0, "isotope": "51V", "quadrupole_coupling_size_MHz": 11.7, "highest_NQR_line_MHz": 2.5}, "O1": {"Vzz_1e21_V_per_m2": 1.52, "asymmetry": 0.0, "isotope": "17O", "quadrupole_coupling_size_MHz": 0.943, "highest_NQR_line_MHz": 0.283}, "O2": {"Vzz_1e21_V_per_m2": -0.65, "asymmetry": 0.0, "isotope": "17O", "quadrupole_coupling_size_MHz": 0.405, "highest_NQR_line_MHz": 0.121}, "O3": {"Vzz_1e21_V_per_m2": 0.33, "asymmetry": 0.36, "isotope": "17O", "quadrupole_coupling_size_MHz": 0.204, "highest_NQR_line_MHz": 0.06}}}, "structure": {"cell": {"a": 5.254, "c": 4.845}, "sites": [["Bi", "2c", 0.5, 0, 0], ["Zn", "1a", 0, 0, 0.445], ["V", "1b", 0.5, 0.5, 0.4199], ["O", "1a", 0, 0, 0.8332], ["O", "1b", 0.5, 0.5, 0.768], ["O", "4d", 0.2601, 0.2601, 0.2728]], "relaxed_in": "r²SCAN+U (U = 1 eV on V)", "starting_structure": "a calculated one from the Alexandria database"}, "ground_state": {"method": "r²SCAN+U", "program": "dft", "energy_above_hull_meV_per_atom": 39, "magnetic_order": "antiferromagnetic"}, "notes_on_the_results": {"notes": ["By Löwdin's projections, Bi's p orbital along the axis of Vzz holds 0.63 electrons, and the two across it 0.53 each on average. These counts move charge from anions to cations, so they compare only between sites with like neighbours, and to about 0.03 electron. In our tests an imbalance of under 0.2 electron followed the gradient poorly.", "The remaining notes are on the crystal's structure and ground state.", "The electrons with a U may settle in several states, and this is the lowest that a search found in this cell."]}, "run_times": {"this_property": ["r²SCAN+U single point with electric field gradients (20 atoms, 144 k-points, spin-polarised, 800 eV cutoff): 57 s on 16 vCPUs (AMD EPYC).", "r²SCAN+U single point (20 atoms, 144 k-points, spin-polarised): 18 s on 16 vCPUs (AMD EPYC).", "Together these used 20 vCPU-minutes."]}}